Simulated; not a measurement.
{"formula": "RuBrF3", "space_group": "Cmmm", "property": "band gap and magnetic moments under pressure", "method": {"name": "r²SCAN+rVV10, from cells of slightly less and more volume with the shape and atoms relaxed, at 0 K", "program": "dft", "known_error": "In our tests of r²SCAN on nine mostly stiff crystals without moments, the gap's dE/d ln V was on average 1.0 eV from the measured one and its dE/dP 7 meV per GPa, though a soft crystal's error per GPa can be many times that, and those tests say nothing of a magnet's slopes."}, "notes": ["Its molecules, chains or layers are only weakly bound to one another, so the modulus, and any slope per GPa, is rough.", "The remaining notes are on the crystal's structure and ground state.", "Without a U, the gap in r²SCAN+rVV10 of a compound with moments on an open d shell can be several times too narrow.", "r²SCAN+rVV10 can choose the wrong magnetic order, or give one to a crystal that really has none."], "caution": "Some of these results are doubtful; see the notes after them.", "values": {"gap_slope_with_pressure_meV_per_GPa": -55.8, "gap_slope_with_log_volume_eV": 0.91, "least_direct_gap_slope_with_log_volume_eV": 0.6, "log_moment_slope_with_log_volume": 0.18, "hydrostatic_bulk_modulus_GPa": 16.3}, "structure": {"cell": {"a": 6.771, "b": 7.187, "c": 6.791}, "sites": [["Ru", "4k", 0, 0, 0.2686], ["Br", "4g", 0.2406, 0, 0], ["F", "4h", 0.1898, 0, 0.5], ["F", "8n", 0, 0.2581, 0.279]], "relaxed_in": "r²SCAN+rVV10", "starting_structure": "a calculated one from the Alexandria database"}, "ground_state": {"method": "r²SCAN+rVV10", "program": "dft", "energy_above_hull_meV_per_atom": 21, "band_gap_eV": 1.39, "magnetic_order": "antiferromagnetic"}, "notes_on_the_results": {"notes": ["With 2% less and more volume (steps of 0.02 in ln V), and the shape and atoms relaxed, in the same magnetic order, the pressure changes by +0.35 and −0.30 GPa, which is a bulk modulus of 16.3 GPa. Each 1% of volume changes a by 0.38%, b by 0.59% and c by 0.03%.", "The r²SCAN+rVV10 gap changes by −19 meV when squeezed and by +18 meV when stretched, so dE/d ln V is 0.91 eV and dE/dP is −55.8 meV per GPa.", "The least direct gap changes by −12 meV when squeezed and by +12 meV when stretched, so its dE/d ln V is 0.60 eV and its dE/dP is −36.8 meV per GPa.", "The integral of the spin density's size, which is 0.42 μB per atom, changes by −0.38% when squeezed and by +0.34% when stretched, so d ln m/d ln V is 0.18.", "A slope of under 1 eV in the volume is within the method's error, so even its sign is unsure.", "The remaining notes are on the crystal's structure and ground state.", "The crystal's relaxation began in space group C2/m with 10 atoms in the primitive cell, and ended within 0.03 Å of the higher symmetry of space group Cmmm.", "The ground state leaves out spin–orbit coupling, which is strong on Ru, and can change or remove the moments, and with them the order and any gap."]}, "run_times": {"this_property": ["r²SCAN+rVV10 relaxation in a fixed cell, 9 runs (10 atoms, 256 k-points, spin-polarised): from 25 s (2 steps) to 68 s (5 steps) on 16 vCPUs, summing to 6.1 min.", "r²SCAN+rVV10 single point with band energies, 3 runs (10 atoms, 256 k-points, bands at 55 k-points, spin-polarised): 20 to 39 s each on 16 vCPUs (Intel Xeon), summing to 81 s.", "Together these used 2.0 vCPU-hours."]}}